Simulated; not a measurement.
{"formula": "VCrPt2", "space_group": "Cmmm", "property": "orbital make-up of the electronic states", "method": {"name": "r²SCAN, with Löwdin's projections of the states", "program": "our DFT code", "known_error": "In our tests on 61 crystals, our DFT code and VASP agreed within 0.05 eV on a centre and 1 point on a share nine times in ten, but another choice of orbitals often changes a share by 10 to 60% of itself, and typically moves a centre by 0.1 eV, or by 0.3 for an early metal's d and 0.7 for a metal's p."}, "notes": ["Our DFT code projects the states on free atoms' orbitals, made orthogonal by Löwdin's method, and our own script averages over energy, so counts and shares are approximate.", "A shell's centre is the mean energy of the middle 80% of its filled states, over all its element's atoms, and its marks are the means around their 10% and 90% points. Its count includes its share of the bonds, so a formally empty shell has one too.", "Energies are from the Fermi level, and states are counted down to −12 eV, or −17 for V 3d and Cr 3d. A shell may have gaps between its marks, so its centre is a mean and needn't be a level. Weight in a distant band can pull a mark far out, and the centre too.", "Densities of states are of both spins, and are converged to about 5%, except beside narrow peaks and in dips. Those at the Fermi level are averaged over about 0.1 eV, so beside a steep edge they take in its tail.", "The rest of the states lies in shells that aren't named, such as most elements' outer s, or in no orbital, as between the atoms. Most metals' empty p shells aren't projected on, so their neighbours' counts and shares take in part of that weight.", "These states are calculated without spin–orbit coupling, which would split Pt 5d.", "The remaining notes are on the crystal's structure and ground state.", "r²SCAN puts the magnetic metals Cr, Fe and Co too low in energy beside many of their compounds, so one that has been made can seem unstable, most of all where that element is among its competing phases.", "r²SCAN can give a metal moments that are too large, or that the real one lacks, and can choose the wrong order."], "structure": {"cell": {"a": 5.461, "b": 7.689, "c": 2.73}, "sites": [["V", "2a", 0, 0, 0], ["Cr", "2b", 0.5, 0, 0], ["Pt", "4f", 0.25, 0.25, 0.5]], "relaxed_in": "r²SCAN", "starting_structure": "a calculated one from the Alexandria database"}, "values": {"filled_shells": {"V 3d": {"electrons_per_atom": 3.8, "centre_eV": -1.7, "lower_mark_eV": -5.2, "upper_mark_eV": -0.2}, "Cr 3d": {"electrons_per_atom": 5.0, "centre_eV": -2.06, "lower_mark_eV": -5.1, "upper_mark_eV": -0.6}, "Pt 5d": {"electrons_per_atom": 8.9, "centre_eV": -4.09, "lower_mark_eV": -5.9, "upper_mark_eV": -1.8}}, "states_at_the_fermi_level_per_eV_per_atom": 0.89, "mean_states_per_eV_per_atom_in_ranges_from_the_fermi_level": {"−1.5 to 0 eV": 1.08, "−0.3 to 0 eV": 0.93, "0 to 0.3 eV": 0.78, "0 to 1.5 eV": 0.53}, "shares_at_the_fermi_level_percent": {"V 3d": 51, "Cr 3d": 21, "Pt 5d": 17, "the rest": 12}, "states_at_the_fermi_level_per_eV_per_atom_of_its_element": {"V 3d": 1.8, "Cr 3d": 0.74, "Pt 5d": 0.29}}, "ground_state": {"method": "r²SCAN", "program": "our DFT code", "energy_above_hull_meV_per_atom": 52, "magnetic_order": "antiferromagnetic"}, "notes_on_the_results": {"notes": ["Within 1.5 eV of the Fermi level the density of states, per eV and atom and averaged over about 0.1 eV, is highest (1.41) at −1.30 eV. Within 1.5 eV of the Fermi level it is lowest (0.16) at +1.30 eV."]}, "run_times": {"this_property": ["Our DFT code, r²SCAN single point with density of states (8 atoms, 9×9×9 k-mesh, 17×17×17 k-mesh for the density of states, spin-polarised): 1.7 min on 16 vCPUs (AMD EPYC)."]}}